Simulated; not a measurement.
{"property": "hyperfine couplings of a paramagnetic defect, as ESR and ENDOR would see them", "host": "rock-salt MgO", "formula": "MgO", "defect": "F on a site of O next to Sc on a site of Mg", "symbol": "F_O–Sc_Mg", "charge": 0, "spin_S": "1", "method": "Every coupling is calculated by DFT, and not measured, in the plane-wave PAW program VASP 6.6.1 (a patched build), with the tensors as in Szász, Hornos, Marsman and Gali (Phys. Rev. B 88, 075202). Each is under its method's name: the screened hybrid HSE06; DD-PBE0, an unscreened hybrid with a share of 1/ε∞ = 0.333 of exact exchange (with ε∞ from r²SCAN in our DFT code); the meta-GGA r²SCAN; or the GGA PBEsol. With less exact exchange a trapped carrier tends to spread further. The cell has 160 sites, on r²SCAN's lattice from our DFT code, with the Γ point alone, a cutoff of 405 eV and the PAW files F, Mg_pv, O and Sc_sv. The starting structure and the spin came from an earlier search over sites, shapes and spins, in r²SCAN and HSE06 in our DFT code. HSE06 relaxed it at that spin, aiming at forces under 0.05 eV/Å. Each method was then made self-consistent at that one structure and spin, from HSE06's orbitals. The contact term includes VASP's perturbative term for the core's polarisation at F, O and Sc, which VASP finds with a GGA's potential in every method. It leaves out the frozen core's polarisation at Mg. No zero-field splitting is given, since this method can't give one for spins on heavier atoms or on separate anions. The calculation is scalar-relativistic, with no spin–orbit coupling, and so has no g shift and no orbital term. It has no vibrations either. Nuclear spins, moments and abundances are from EasySpin's table, after Stone (IAEA INDC(NDS)-0658 and 0650).", "lab_check": "Couplings of a host's own d metal, or of a guest like it, with spin in its d shell are hardly checked, and may be as poor as those of other transition metals. For transition-metal guests' own nuclei, the method missed its check against 28 measured couplings: HSE06's median error in a coupling's size was 39%, with 8 within 30%. DD-PBE0's was 39%, r²SCAN's 51% and PBEsol's 48%. Even the 16 d³ and d⁵ ions of V to Fe, which have little orbital moment, were all too small in size in HSE06, by 30 to 57%. The 5 d⁷ and d⁸ ions of Co, Ni and Cu, whose orbital term is left out, were all too large, by 15 to 216%. For nuclei other than transition-metal guests' own, the method passed its check against 73 measured couplings of 45 centres: HSE06's median error in a coupling's size was 7%, with 65 within 30%. DD-PBE0's was 7%, r²SCAN's 10% and PBEsol's 19%. HSE06's median error in 16 measured quadrupole couplings' sizes was 8%, and 58 of 71 centres had the point group of their source's model. Signs weren't checked, and many of the measured values were read from abstracts or from others' tables. Another 8 measured centres have no finished calculation.", "known_error": "In tests in HSE06 on a few centres, the largest coupling of the atom with the most spin changed by up to 7% in a cell twice as large (5 centres, in SiC, AlN, Si₃N₄ and HfO₂), by up to 3% with a higher cutoff and finer grids (9 centres), and by under 1% when relaxed further (10). In the first two of those tests, weaker couplings changed by up to 11% and 6%. All of those were at the Γ point. For five more centres in smaller cells of InGaZnO₄, In₂O₃ and ZnO, three of them at a mean-value point, the higher cutoff and finer grids changed none by over 4%. In narrower gaps the spin reaches further, and the errors are larger: for Se⁺ in Si, in PBEsol, 512 sites on a mesh changed the nearest Si's coupling by about 20%, and a weaker one by over a factor of two. Each PAW file was tested on a few small radicals or free ions, against all-electron X2C in PySCF in the same functional, with the coupling's operator by our own code. Each isotope below has VASP's error in a for the worst test with s-like spin, and for the worst with pure p or d spin, whose a comes from polarisation alone, where there was such a test. Those errors are percentages of the all-electron HSE06 value, and a positive one lies on the side away from zero. With p or d spin, much of r²SCAN's and PBEsol's difference from HSE06 in a is this error in the core's treatment, so b and the atoms' spins compare the functionals more fairly. The field gradients weren't tested in that way. Quadrupole couplings of B, Zn, Ga, Ge and In may be somewhat off. Searching 61 defects again, with three times the random moves, found a lower state at 7 of their 183 stable charges (4%).", "definitions": "Couplings are for H = S·A·I, with the state's whole spin S, and include the sign of the isotope's magnetic moment. The isotropic part a is the contact term. The axial part b is half of the dipolar principal value of largest size, so an axial tensor has a + 2b along its axis and a − b across it. At g = 2, 28.0 MHz splits a line by 1 mT. Vzz is the electric field gradient's principal value of largest size, and η is |Vxx − Vyy|/|Vzz|. In the methods other than HSE06, b and Vzz are from the principal values whose axes lie nearest to HSE06's. An atom's spin is the net spin, in electrons, of all the space that is nearer to it than to any other atom, so a vacancy's is shared among its neighbours. The parts by angular momentum are those within its PAW sphere, which misses much of a diffuse orbital and can take in some of a neighbour's. Places are in Å from the defect's middle. They and the axes are in the Cartesian frame of the primitive cell below. A small v is a vacancy.", "notes": ["Another state, with S = 0, was relaxed too, and in HSE06 lies 0.02 eV above this one, which is too close to tell which is the ground state.", "In PBEsol a level is partly filled, or a filled one lies above an empty one, so there the state isn't a gapped ground state at this spin.", "Spin lies in the d shell of Sc. Except in high-spin d⁵ and octahedral d³, the missing orbital term can change its couplings by up to a factor of three, or even their sign."], "structure_in_HSE06": {"in_words": "One F lies 0.56 Å from a 6-fold site of O, with 3 Mg at 1.95 to 1.98 Å and 1 Sc at 2.34 Å. One Sc lies on a 6-fold site of Mg, with 5 O at 2.19 to 2.26 Å and 1 F at 2.34 Å. Those two atoms are 2.34 Å apart.", "atoms_as_element_x_y_z_spin": ["F 0.19 1.14 -0.19 0.16", "Sc -0.19 -1.14 0.19 0.94", "Mg 2.10 0.89 0.15 0.01", "Mg -0.15 0.89 -2.10 0.01", "Mg -0.14 3.06 0.14 0.01", "O -0.17 -1.31 2.38 0.06", "O -2.38 -1.31 0.17 0.06", "O -0.13 -1.21 -2.01 0.02", "O 2.01 -1.21 0.14 0.02", "O -0.16 -3.40 0.17 0.03", "O 2.00 0.86 -2.00 0.00", "Mg -0.19 0.83 2.35 0.18", "Mg -2.35 0.83 0.18 0.18", "O 1.99 2.99 0.15 0.00", "O -0.15 2.99 -1.99 0.00"]}, "spin_on_all_atoms_by_element": {"HSE06": {"F": 0.17, "Mg": 0.52, "O": 0.38, "Sc": 0.94}, "DD-PBE0": {"F": 0.17, "Mg": 0.51, "O": 0.37, "Sc": 0.95}, "r²SCAN": {"F": 0.16, "Mg": 0.51, "O": 0.39, "Sc": 0.94}, "PBEsol": {"F": 0.14, "Mg": 0.61, "O": 0.46, "Sc": 0.79}}, "isotopes": {"¹⁹F": {"I": "1/2", "γ/2π_MHz/T": 40.078, "natural_abundance_percent": 100.0, "tests_on_radicals": {"with s-like spin": {"all_electron_a_in_HSE06_MHz": 999, "VASP's_error_percent": {"HSE06": -1, "r²SCAN": 7, "PBEsol": 0}}, "with pure p spin": {"all_electron_a_in_HSE06_MHz": 153, "VASP's_error_percent": {"HSE06": 32, "r²SCAN": 205, "PBEsol": 59}}, "VASP's_error_in_b_in_HSE06_percent": 1}}, "⁴⁵Sc": {"I": "7/2", "γ/2π_MHz/T": 10.359, "Q_barn": -0.22, "natural_abundance_percent": 100.0, "tests_on_radicals": {"with pure d spin": {"all_electron_a_in_HSE06_MHz": -230, "VASP's_error_percent": {"HSE06": 3, "r²SCAN": -24, "PBEsol": 4}}, "with s-like spin": {"all_electron_a_in_HSE06_MHz": 1569, "VASP's_error_percent": {"HSE06": -4, "r²SCAN": 1, "PBEsol": -4}}, "VASP's_error_in_b_in_HSE06_percent": 13}}, "¹⁷O": {"I": "5/2", "γ/2π_MHz/T": -5.774, "Q_barn": -0.0256, "natural_abundance_percent": 0.038, "tests_on_radicals": {"with s-like spin": {"all_electron_a_in_HSE06_MHz": -275, "VASP's_error_percent": {"HSE06": 3, "r²SCAN": 15, "PBEsol": 6}}, "with pure p spin": {"all_electron_a_in_HSE06_MHz": -58.8, "VASP's_error_percent": {"HSE06": 5, "r²SCAN": 69, "PBEsol": 19}}, "VASP's_error_in_b_in_HSE06_percent": 2}}, "²⁵Mg": {"I": "5/2", "γ/2π_MHz/T": -2.608, "Q_barn": 0.199, "natural_abundance_percent": 10.0, "tests_on_radicals": {"with s-like spin": {"all_electron_a_in_HSE06_MHz": -177, "VASP's_error_percent": {"HSE06": 0, "r²SCAN": -6, "PBEsol": 0}}, "VASP's_error_in_b_in_HSE06_percent": 1}}}, "about_the_shells": "No symmetry was imposed on the runs. The approximate point group has those of the crystal's operations that keep the nearby atoms within 0.07 Å (0.2 Å in a flexible network, if its bonds match), and the main spins and their couplings within 15%, in HSE06 or on a mesh if one was run. Spins and tensors are averaged over it, since the supercell and its k-point often have less symmetry than the defect. Where they split like nuclei by more than that, the group found is too low. A shell is the nuclei of one element that lie about as far from the defect's middle and whose principal values match within about 5% of the largest, by symmetry or by chance. Its values are their mean, and its place, neighbours and axis are those of one of them. Only the defect's own atoms, those with the most spin and the most strongly coupled are given, and none that lies nearly as close to the defect's image in the next cell. The values are for one frozen structure, whose spin can be gathered on fewer atoms than ESR finds. A real centre that hops or tunnels between like distortions shows their average, and one on another of the host's sites may differ.", "approximate_point_group": "Cs", "shells": [{"nucleus": "¹⁹F", "count": 1, "role": "the defect's own", "place_Å": "0.19 1.14 -0.19", "from_the_nearest_atom_with_the_most_spin_Å": 2.34, "neighbours": "3 Mg at 1.95 to 1.98 Å and 1 Sc at 2.34 Å", "spin_on_each_atom": {"HSE06": 0.165, "DD-PBE0": 0.17, "r²SCAN": 0.162, "PBEsol": 0.136}, "spin_in_its_sphere_in_HSE06": {"s": 0.013, "p": 0.039}, "isotropic_a_MHz": {"HSE06": 675, "DD-PBE0": 712, "r²SCAN": 637, "PBEsol": 526}, "core's_part_of_a_in_HSE06_MHz": -23.3, "axial_b_MHz": {"HSE06": 30.2, "DD-PBE0": 33.5, "r²SCAN": 28.8, "PBEsol": 26.4}, "principal_values_in_HSE06_MHz": [735, 670, 619]}, {"nucleus": "⁴⁵Sc", "count": 1, "role": "the defect's own and the one with the most spin in HSE06", "place_Å": "-0.19 -1.14 0.19", "neighbours": "5 O at 2.19 to 2.26 Å and 1 F at 2.34 Å", "spin_on_each_atom": {"HSE06": 0.938, "DD-PBE0": 0.949, "r²SCAN": 0.945, "PBEsol": 0.794}, "spin_in_its_sphere_in_HSE06": {"s": 0.031, "p": 0.027, "d": 0.844}, "core's_part_of_a_in_HSE06_MHz": -78.4, "axial_b_MHz": {"HSE06": -19.1, "DD-PBE0": -19.6, "r²SCAN": -16.9, "PBEsol": -12.4}, "principal_values_in_HSE06_MHz": [106, 83.2, 37.4], "axis_of_b_in_HSE06": "-0.70 -0.14 0.70", "quadrupole_coupling_eQVzz/h_MHz": {"HSE06": 15.4, "DD-PBE0": 15.0, "r²SCAN": 14.5, "PBEsol": 9.98}, "η_in_HSE06": 0.67}, {"nucleus": "¹⁷O", "count": 1, "place_Å": "-2.32 0.87 2.32", "from_the_nearest_atom_with_the_most_spin_Å": 3.62, "neighbours": "6 Mg at 2.06 to 2.14 Å", "spin_on_each_atom": {"HSE06": 0.055, "DD-PBE0": 0.058, "r²SCAN": 0.052, "PBEsol": 0.049}, "spin_in_its_sphere_in_HSE06": {"s": 0.011, "p": 0.026}, "isotropic_a_MHz": {"HSE06": -50.3, "DD-PBE0": -51.2, "r²SCAN": -47.6, "PBEsol": -42.4}, "core's_part_of_a_in_HSE06_MHz": 1.39, "axial_b_MHz": {"HSE06": -2.98, "DD-PBE0": -3.23, "r²SCAN": -2.91, "PBEsol": -2.62}, "principal_values_in_HSE06_MHz": [-56.3, -47.4, -47.2], "axis_of_b_in_HSE06": "0.69 -0.19 -0.69", "quadrupole_coupling_eQVzz/h_MHz": {"HSE06": 0.35, "DD-PBE0": 0.46, "r²SCAN": 0.23, "PBEsol": 0.0}, "η_in_HSE06": 0.48}, {"nucleus": "²⁵Mg", "count": 2, "place_Å": "-0.19 0.83 2.35", "from_the_nearest_atom_with_the_most_spin_Å": 2.93, "neighbours": "5 O at 2.03 to 2.14 Å", "spin_on_each_atom": {"HSE06": 0.182, "DD-PBE0": 0.189, "r²SCAN": 0.177, "PBEsol": 0.15}, "spin_in_its_sphere_in_HSE06": {"s": 0.028, "p": 0.018, "d": 0.006}, "isotropic_a_MHz": {"HSE06": -33.9, "DD-PBE0": -34.4, "r²SCAN": -31.4, "PBEsol": -28.0}, "axial_b_MHz": {"HSE06": -1.5, "DD-PBE0": -1.58, "r²SCAN": -1.54, "PBEsol": -1.16}, "principal_values_in_HSE06_MHz": [-36.9, -32.5, -32.3], "axis_of_b_in_HSE06": "0.12 0.25 0.96", "quadrupole_coupling_eQVzz/h_MHz": {"HSE06": -3.18, "DD-PBE0": -3.63, "r²SCAN": -3.35, "PBEsol": -2.07}, "η_in_HSE06": 0.46}, {"nucleus": "¹⁷O", "count": 2, "place_Å": "-0.17 -1.31 2.38", "from_the_nearest_atom_with_the_most_spin_Å": 2.19, "neighbours": "5 Mg at 2.02 to 2.14 Å and 1 Sc at 2.19 Å", "spin_on_each_atom": {"HSE06": 0.06, "DD-PBE0": 0.061, "r²SCAN": 0.061, "PBEsol": 0.053}, "spin_in_its_sphere_in_HSE06": {"s": 0.005, "p": 0.021}, "isotropic_a_MHz": {"HSE06": -24.0, "DD-PBE0": -24.2, "r²SCAN": -25.1, "PBEsol": -21.3}, "core's_part_of_a_in_HSE06_MHz": 1.53, "axial_b_MHz": {"HSE06": -3.08, "DD-PBE0": -3.16, "r²SCAN": -3.19, "PBEsol": -2.74}, "principal_values_in_HSE06_MHz": [-30.2, -21.5, -20.3], "axis_of_b_in_HSE06": "-0.05 0.98 -0.19", "quadrupole_coupling_eQVzz/h_MHz": {"HSE06": -0.89, "DD-PBE0": -0.93, "r²SCAN": -0.9, "PBEsol": -0.67}, "η_in_HSE06": 0.45}, {"nucleus": "¹⁷O", "count": 2, "place_Å": "1.95 0.86 2.25", "from_the_nearest_atom_with_the_most_spin_Å": 3.59, "neighbours": "6 Mg at 2.10 to 2.14 Å", "spin_on_each_atom": {"HSE06": 0.021, "DD-PBE0": 0.02, "r²SCAN": 0.022, "PBEsol": 0.019}, "spin_in_its_sphere_in_HSE06": {"s": 0.004, "p": 0.008}, "isotropic_a_MHz": {"HSE06": -18.3, "DD-PBE0": -16.9, "r²SCAN": -19.2, "PBEsol": -21.1}, "core's_part_of_a_in_HSE06_MHz": 0.34, "axial_b_MHz": {"HSE06": -1.01, "DD-PBE0": -1.06, "r²SCAN": -1.09, "PBEsol": -0.78}, "principal_values_in_HSE06_MHz": [-20.3, -17.3, -17.3], "axis_of_b_in_HSE06": "0.78 0.29 0.55", "quadrupole_coupling_eQVzz/h_MHz": {"HSE06": 0.29, "DD-PBE0": 0.28, "r²SCAN": 0.3, "PBEsol": 0.36}, "η_in_HSE06": 0.71}, {"nucleus": "¹⁷O", "count": 2, "place_Å": "-0.15 2.94 2.24", "from_the_nearest_atom_with_the_most_spin_Å": 4.56, "neighbours": "6 Mg at 2.10 to 2.13 Å", "spin_on_each_atom": {"HSE06": 0.011, "DD-PBE0": 0.011, "r²SCAN": 0.01, "PBEsol": 0.011}, "spin_in_its_sphere_in_HSE06": {"s": 0.003, "p": 0.004}, "isotropic_a_MHz": {"HSE06": -12.9, "DD-PBE0": -12.0, "r²SCAN": -11.6, "PBEsol": -15.7}, "core's_part_of_a_in_HSE06_MHz": 0.11, "axial_b_MHz": {"HSE06": -0.62, "DD-PBE0": -0.67, "r²SCAN": -0.59, "PBEsol": -0.48}, "principal_values_in_HSE06_MHz": [-14.1, -12.3, -12.2], "axis_of_b_in_HSE06": "0.15 0.87 0.48", "quadrupole_coupling_eQVzz/h_MHz": {"HSE06": 0.34, "DD-PBE0": 0.33, "r²SCAN": 0.36, "PBEsol": 0.39}, "η_in_HSE06": 0.34}, {"nucleus": "¹⁷O", "count": 1, "place_Å": "-0.16 -3.40 0.17", "from_the_nearest_atom_with_the_most_spin_Å": 2.26, "neighbours": "5 Mg at 2.05 to 2.11 Å and 1 Sc at 2.26 Å", "spin_on_each_atom": {"HSE06": 0.032, "DD-PBE0": 0.032, "r²SCAN": 0.033, "PBEsol": 0.031}, "spin_in_its_sphere_in_HSE06": {"s": 0.001, "p": 0.007}, "isotropic_a_MHz": {"HSE06": -7.24, "DD-PBE0": -6.2, "r²SCAN": -9.51, "PBEsol": -11.9}, "core's_part_of_a_in_HSE06_MHz": 0.59, "axial_b_MHz": {"HSE06": -0.96, "DD-PBE0": -0.96, "r²SCAN": -0.84, "PBEsol": -0.52}, "principal_values_in_HSE06_MHz": [-9.15, -6.79, -5.78], "axis_of_b_in_HSE06": "0.71 0.00 0.71", "quadrupole_coupling_eQVzz/h_MHz": {"HSE06": -0.39, "DD-PBE0": -0.41, "r²SCAN": -0.38, "PBEsol": -0.18}, "η_in_HSE06": 0.17}], "agreement_between_methods": {"about": "Each is against HSE06. The overlap is 1 − Σ|s − s′|/Σ(|s| + |s′|) over all atoms, and is 1 where their spins are the same. The counts and the mean are over the shells above that have a principal value of 5 MHz or more in HSE06, and the mean is of the changes' sizes, in the principal value whose axis lies nearest to that of HSE06's largest.", "DD-PBE0": {"overlap_of_the_atoms'_spins": 0.98, "shells_with_the_same_sign_of_a": "8 of 8", "same_strongest_shell": true, "mean_change_in_the_largest_principal_value_percent": 5}, "r²SCAN": {"overlap_of_the_atoms'_spins": 0.99, "shells_with_the_same_sign_of_a": "8 of 8", "same_strongest_shell": true, "mean_change_in_the_largest_principal_value_percent": 11}, "PBEsol": {"overlap_of_the_atoms'_spins": 0.87, "shells_with_the_same_sign_of_a": "8 of 8", "same_strongest_shell": true, "mean_change_in_the_largest_principal_value_percent": 17}}, "host_crystal": {"space_group": "Fm-3m", "primitive_cell_Å": ["2.1019 -2.1019 0.0000", "-2.1019 0.0000 -2.1019", "2.1019 2.1019 0.0000"], "supercell_matrix": [[1, 4, 5], [-1, -2, 3], [3, -2, -1]], "nearest_image_Å": 12.6}, "run_times": ["a rough start in PBEsol or PBEsol+U, an HSE06 relaxation, and the couplings in HSE06 and then in the three other methods, in VASP (160 atoms): 3,802 s on 16 vCPUs (Intel Xeon).", "a rough start in PBEsol or PBEsol+U and an HSE06 relaxation of the other state, in VASP (160 atoms): 5,372 s on 16 vCPUs (AMD EPYC)."]}